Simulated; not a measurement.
{"step": "Co(PF3)2* → Co(PF3)* + PF3*", "face": "CoSi₂(111)", "about": "Part of a network of reactions for the thermal atomic layer deposition of CoSi2 on itself. The slab was cut from the crystal at rev-vdW-DF2's lattice (a = 5.349 Å), and is 10.7 Å thick, with its lowest 50% of atoms held and Si outermost. In rev-vdW-DF2 it had the lowest surface energy of 18 endings of 9 low-index faces that aren't polar, each in its smallest cell, at chemical potentials midway between those of the film's equilibria with its two neighbouring solids. In rev-vdW-DF2's tests of this slab with Cl, CO and an adatom, a finer k-mesh than the energies' moved an energy of adsorption by up to 0.02 eV (1.6%), a wider cell (where the site was the same) by 0.01 eV (1.2%), and more held layers by 0.09 eV (7.5%), where the percentages are of those energies' mean size.", "method": "Plane-wave PAW DFT in our DFT code. rev-vdW-DF2 made the structures and vibrations, from starts that learned potentials proposed, and r²SCAN+rVV10, optB88-vdW and RPBE are single points on those structures. optB88-vdW is close kin to rev-vdW-DF2, so their agreement shows little, and RPBE has no dispersion, so it binds large fragments too weakly. A star marks what is adsorbed. Each fragment is alone in its cell on a clean face, where a film that grows is crowded and rough. Energies are electronic, with no zero-point energy unless they say so. The slab is Co36Si72, with its lowest 54 atoms held, in a cell of 1.12 nm² by 27.5 Å, with a dipole correction. Its k-mesh is 2×2 shifted for structures and 3×3 shifted for energies, which are extrapolated from a Gaussian smearing of 0.2 eV. Each energy had a search for lower electronic states. rev-vdW-DF2's also tested for a magnet, and the other methods have spin only where it found one. Wavenumbers are with the slab held still, so by the reduced mass the stretch of a bond to one of its atoms is too low, by up to about half where that atom is much the lighter. Reactants and products are each at their lowest found, and apart, from runs that aren't among those timed here. Atoms count as bonded within 1.22 times the sum of their covalent radii plus 0.1 Å, and hollows of different stacking aren't told apart.", "search": "The learned potential PET-MAD began 18 scans and 40 guesses with the bonds half made, and refined the lowest, which it also tried at 24 other places. Another learned potential climbed from 32 copies of the lowest tops. DFT tried 1 of the lowest paths, and a lower one may exist. Moves between sites and conformers are taken to be faster than the step. One calculator jumped between all these structures, which is the likely cause of any warning on its trajectory's energy.", "known_errors": ["Against 15 barriers of small molecules on Ru, Rh, Ir and NiAl, derived from measurements (three are those of functionals that match molecular beams, one of them RPBE), the mean absolute error was 0.41 eV (46% of the mean size) in rev-vdW-DF2, 0.50 (55%) in r²SCAN+rVV10, 0.35 (39%) in optB88-vdW and 0.16 (18%) in RPBE. On average rev-vdW-DF2 put the 7 from the gas 0.56 eV (77%) too low, the 5 splittings on the surface 0.29 eV (31%) too low and the 3 recombinations 0.28 eV (22%) too high. In rev-vdW-DF2, 29 differences between them of over 0.2 eV (0.87 on average) were 58% off, and 86% had the right sign. So rev-vdW-DF2 missed our pass mark (0.2 eV and 25%, with differences under 50% off and 85% right in sign). RPBE met it. Trends between faces are barely tested. No measured case had a halogen, a precursor or a large ligand, or was on Mo or a silicide.", "In all 26 whole reactions that were checked against tabulated enthalpies (of metal halides, carbonyls and RuO₄), all four methods put the way from the gaseous precursor to the film too far uphill, by a mean 1.6 to 1.9 eV a molecule (47% to 57% of the mean size). Their spread doesn't show this error, and how it's shared among the steps is unknown.", "A random 162 steps were searched again on PET-MAD alone, about three times as hard and from another seed. In rev-vdW-DF2 its top was over 0.1 eV lower (about 14% of a typical barrier) in 24, and that much higher in 11. Only 10 of the lower ones were converged saddles that lead to the products, and those were at most 0.5 eV lower.", "As a test of the program alone, VASP made r²SCAN+rVV10 single points on the same structures for 1099 steps of smaller fragments without spin. Its barriers differed from our DFT code's by a mean 0.004 eV (0.6% of their mean size), and by at most 0.03."], "outcome": "The top is a saddle that was converged on DFT's forces, with a negative curvature along its mode. DFT relaxations from its two sides gave the structures before and after it. Those could stop at 0.05 eV/Å, so either may be a shelf and no true minimum.", "top_above_the_reactants_eV": {"rev-vdW-DF2": 0.82, "r²SCAN+rVV10": 0.88, "optB88-vdW": 0.81, "RPBE": 0.76, "range": "0.12 eV, 15% of their mean size (0.07 eV without RPBE)"}, "reaction_energy_eV": {"rev-vdW-DF2": -0.72, "r²SCAN+rVV10": -0.8, "optB88-vdW": -0.7, "RPBE": -0.87, "range": "0.17 eV, 22% of their mean size (0.10 eV without RPBE)", "signs": "agree"}, "rates": {"about": "By transition-state theory, at kT/h over the highest in free energy of the top and the two sides, with no tunnelling, diffusion or count of equivalent paths. Where two fragments meet, a constant is per site, and is to be multiplied by both coverages. The adsorbate's atoms vibrate harmonically on a rigid slab, with imaginary modes and those under 50 cm⁻¹ raised to that, which understates the entropy of what is loosely bound.", "°C": [200, 300, 400], "forward": {"rev-vdW-DF2_zero_point_change_to_the_top_eV": -0.03, "rev-vdW-DF2_prefactor_over_the_top_at_300_°C_per_s": "4.4e+12", "log10_rate_constant_per_s": {"rev-vdW-DF2": [4.2, 5.7, 6.7], "r²SCAN+rVV10": [3.5, 5.1, 6.3], "optB88-vdW": [4.3, 5.8, 6.8], "RPBE": [4.8, 6.2, 7.2], "range": [1.3, 1.1, 0.9], "range_without_RPBE": [0.8, 0.7, 0.5]}}, "backward": {"rev-vdW-DF2_zero_point_change_to_the_top_eV": -0.02, "rev-vdW-DF2_prefactor_over_the_top_at_300_°C_per_s": "4.7e+12", "log10_rate_constant_per_s": {"rev-vdW-DF2": [-3.5, -0.7, 1.3], "r²SCAN+rVV10": [-5.0, -1.9, 0.3], "optB88-vdW": [-3.2, -0.4, 1.6], "RPBE": [-4.4, -1.4, 0.7], "range": [1.8, 1.5, 1.3], "range_without_RPBE": [1.8, 1.5, 1.3]}}}, "in_rev-vdW-DF2": {"apart": {"Co(PF3)2*": "Co to 2 Co and 4 Si", "Co(PF3)*": "Co to 3 Co and 4 Si", "PF3*": "P to 1 Co"}, "along_the_path": {"before": {"eV_against_the_top_on_the_structures_mesh": -0.81, "parting_Co1–P3_Å": 2.09, "bonded": "Co to 2 Co and 4 Si"}, "top": {"eV_against_the_top_on_the_structures_mesh": 0.0, "parting_Co1–P3_Å": 2.65, "bonded": "Co to 3 Co and 4 Si; P to 1 Si"}, "after": {"eV_against_the_top_on_the_structures_mesh": -0.55, "parting_Co1–P3_Å": 4.69, "bonded": "Co to 3 Co and 4 Si"}}, "at_the_top": {"bonds_to_the_slab_Å": {"Co1–Si(s)": [2.3, 2.32, 2.4, 2.44], "Co1–Co(s)": [2.65, 2.68, 2.69], "P3–Si(s)": [2.29]}, "own_bonds_Å": {"Co1–P3": 2.65, "F2–P3": 1.6, "P3–F4": 1.58, "P3–F5": 1.57, "Co1–P7": 2.07, "F6–P7": 1.58, "P7–F8": 1.58, "P7–F9": 1.58}, "bader_charge_e": -0.54, "bader_charges_e": {"Co1": -0.16, "F2": -0.79, "P3": 2.05, "F4": -0.79, "F5": -0.79, "F6": -0.81, "P7": 2.34, "F8": -0.79, "F9": -0.79}, "work_function_eV": {"clean": 5.15, "with_it": 5.38}, "d_band_centre_of_the_bonded_atoms_when_clean_eV": -1.26, "largest_move_of_a_slab_atom_Å": 0.1, "wavenumbers_cm-1": "83i 12 34 36 62 78 118 126 142 156 173 181 220 233 293 331 352 360 375 466 500 737 778 801 819 839 856", "structure_Å": "Co1 0.00 0.00 0.88; F2 3.37 1.65 2.79; P3 1.95 1.08 2.31; F4 2.01 -0.15 3.30; F5 1.09 2.14 3.08; F6 -2.42 -0.94 2.68; P7 -0.89 -0.52 2.67; F8 -0.99 0.50 3.88; F9 -0.36 -1.76 3.49; Si(s) 0.05 0.01 -1.52; Co(s) 0.09 2.18 -0.67; Co(s) 1.94 -1.04 -0.67; Co(s) -1.82 -1.07 -0.72; Si(s) -1.83 1.15 0.09; Si(s) 0.08 -2.17 0.08; Si(s) 1.99 1.13 0.02"}}, "run_times": ["a search for a fragment's poses with the learned potential PET-MAD (117 atoms): 1,988 s on 16 vCPUs (Intel Xeon).", "a search for a step's saddles with the learned potential PET-MAD (117 atoms): 2,036 s on 16 vCPUs (Intel Xeon).", "rev-vdW-DF2 search for a saddle and its ends in our DFT code, with the learned potential PET-MAD choosing the steps (117 atoms): 569 s on 16 vCPUs (AMD EPYC).", "rev-vdW-DF2 relaxation of a slab in our DFT code (108 atoms): 32 s on 16 vCPUs (AMD EPYC).", "rev-vdW-DF2 single point on a slab in our DFT code, with a search for lower electronic states, 3 runs (108 to 117 atoms): 19 to 603 s each on 16 vCPUs (AMD EPYC, Intel Xeon).", "r²SCAN+rVV10 single point on a slab in our DFT code, with a search for lower electronic states, 2 runs (108 to 117 atoms): 115 to 381 s each on 16 vCPUs (AMD EPYC, Intel Xeon).", "optB88-vdW single point on a slab in our DFT code, with a search for lower electronic states, 2 runs (108 to 117 atoms): 45 to 75 s each on 16 vCPUs (AMD EPYC, Intel Xeon).", "RPBE single point on a slab in our DFT code, with a search for lower electronic states, 2 runs (108 to 117 atoms): 34 to 59 s each on 16 vCPUs (AMD EPYC, Intel Xeon).", "searches for saddles and their ends with a learned potential, and not DFT (117 atoms): 14 s on one shared H100.", "rev-vdW-DF2 force constants of an adsorbate by finite differences in our DFT code, 2 runs (117 atoms): 697 to 1,430 s each on 16 vCPUs (AMD EPYC, Intel Xeon)."]}